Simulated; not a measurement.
{"formula": "C13H10Cl2O3S", "space_group": "P-1", "property": "refractive index and optical absorption", "method": {"name": "r²SCAN+rVV10 by independent particles, moved to HSE06's gap, without excitons, local fields, phonons or spin–orbit coupling", "program": "dft", "known_error": "In our tests on three crystals of molecules or rare-gas atoms the refractive index was 6 to 9% too high, partly because their relaxed cells are denser than the measured ones."}, "notes": ["Local fields, which are strong in a molecule or a molecular ion, would lower the index most along its bonds, and can halve the birefringence, though they hardly changed a carbonate's.", "The onsets rest on HSE06's gap, which is too narrow in such crystals, and leave out excitons, which lower a real edge and so take back much of that error, or reverse it. In our two tests, that gap lay 0.3 and 0.4 eV above the measured edge of absorption.", "Coordinates of k are in the reciprocal axes of the conventional cell.", "The remaining notes are on the crystal's structure and ground state.", "In a crystal of molecules, the gap in r²SCAN+rVV10 was typically 35 to 45% narrower than by G₀W₀ in our tests."], "structure": {"cell": {"a": 7.712, "b": 8.33, "c": 10.471, "alpha": 99.31, "beta": 94.83, "gamma": 105}, "sites": [["C", "2i", 0.0404, 0.2664, 0.0576], ["C", "2i", 0.0476, 0.5975, 0.7459], ["C", "2i", 0.0721, 0.3287, 0.1922], ["C", "2i", 0.1147, 0.7198, 0.0139], ["C", "2i", 0.1726, 0.1892, 0.9924], ["C", "2i", 0.2005, 0.5843, 0.8202], ["C", "2i", 0.2427, 0.913, 0.4534], ["C", "2i", 0.2361, 0.6455, 0.9543], ["C", "2i", 0.2672, 0.7577, 0.4006], ["C", "2i", 0.3018, 0.9885, 0.5833], ["C", "2i", 0.3481, 0.6735, 0.4812], ["C", "2i", 0.3837, 0.9034, 0.6625], ["C", "2i", 0.4045, 0.7449, 0.612], ["H", "2i", 0.0231, 0.5497, 0.6416], ["H", "2i", 0.1165, 0.1204, 0.8937], ["H", "2i", 0.1406, 0.7697, 0.1179], ["H", "2i", 0.1924, 0.3192, 0.2483], ["H", "2i", 0.2151, 0.103, 0.0485], ["H", "2i", 0.2245, 0.7026, 0.2984], ["H", "2i", 0.2949, 0.2878, 0.986], ["H", "2i", 0.2852, 0.1114, 0.6218], ["H", "2i", 0.3554, 0.6342, 1.0106], ["H", "2i", 0.3669, 0.5512, 0.4435], ["O", "2i", 0.2588, 0.3813, 0.6235], ["O", "2i", 0.4769, 0.4531, 0.8271], ["O", "2i", 0.486, 0.6618, 0.6935], ["S", "2i", 0.3537, 0.4986, 0.7393], ["Cl", "2i", 0.1379, 0.0182, 0.3549], ["Cl", "2i", 0.4629, 0.9969, 0.8233]], "relaxed_in": "r²SCAN+rVV10", "starting_structure": "a measured one from the Crystallography Open Database"}, "values": {"refractive_index_at_long_wavelengths": 1.79, "electronic_permittivity": 3.19, "refractive_index_at_589_nm": 1.83, "refractive_index_at_589_nm_by_polarisation": {"at 52° from a": 1.62, "at 40° from b": 1.9, "at 31° from c": 1.96}, "birefringence_at_long_wavelengths": 0.31, "birefringence_at_589_nm": 0.344, "abbe_number": 24, "onset_of_direct_absorption_at_1_per_μm_eV": 4.69, "onset_above_band_gap_eV": 0.01, "onset_of_direct_absorption_at_10_per_μm_eV": 4.86, "direct_absorption_at_589_nm_per_μm": 0, "efficiency_of_an_ideal_solar_cell_0.5_μm_thick_by_direct_absorption_percent": 0.0}, "ground_state": {"method": "r²SCAN+rVV10", "program": "dft", "energy_above_hull_meV_per_atom": 261, "magnetic_order": "none"}, "notes_on_the_results": {"notes": ["Every transition is moved up by 0.76 eV, which makes the least direct gap 4.68 eV, as in HSE06. That is also its band gap.", "The transition across r²SCAN+rVV10's least direct gap, at the zone-boundary point k = (0.5, −0.5, 0.5), is weak: its Kane energy 2|p|²/m is 0.21 eV, as a mean over polarisations. That is summed over the 2 transitions within about 0.03 eV of the lowest. The first transition at that point whose mean Kane energy is 1 eV or more lies 0.57 eV higher.", "Some polarisation reaches 1 per μm at 4.68 eV, and each has done so by 4.92 eV. But they don't all reach it at once until 5.12 eV.", "Up to 12 eV, the mean ε₂, smoothed by 0.1 eV, has a peak of 6.4 at 5.3 eV."]}, "run_times": {"this_property": ["HSE06 single point with band energies (58 atoms, 12 k-points, bands at 7 k-points): 50 s on 32 vCPUs (Intel Xeon).", "r²SCAN+rVV10 single point with independent-particle optics (58 atoms, 30 k-points, 248 bands, k·p interpolation between the k-points): 53 s on 16 vCPUs (Intel Xeon).", "r²SCAN+rVV10 single point with independent-particle optics (58 atoms, 30 k-points, 1 k-point for the optics, 91 empty bands): 41 s on 16 vCPUs (Intel Xeon).", "Together these used 52 vCPU-minutes."]}}